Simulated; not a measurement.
{"formula": "CaYIO6", "space_group": "P-31c", "property": "refractive index and optical absorption", "method": {"name": "r²SCAN by independent particles, moved to HSE06's gap, without excitons, local fields, phonons or spin–orbit coupling", "program": "dft", "known_error": "In our tests on 54 crystals with direct gaps over 1.2 eV, it missed the refractive index measured below the gap by 3% on average, while Abbe numbers were about a quarter too high, and absorption near the edge was often only half the measured."}, "notes": ["If p, d or f levels of I form a band edge, spin–orbit coupling mixes them, which can brighten a weak or forbidden transition, though not one that parity forbids, and can shrink the spread between polarisations.", "The remaining notes are on the crystal's structure and ground state.", "The gap in r²SCAN is typically 20 to 30% too narrow, by our tests."], "structure": {"cell": {"a": 5.562, "c": 9.432}, "sites": [["Ca", "2b", 0, 0, 0], ["Y", "2c", "1/3", "2/3", 0.25], ["I", "2d", "2/3", "1/3", 0.25], ["O", "12i", 0.0512, 0.3887, 0.6377]], "relaxed_in": "r²SCAN", "starting_structure": "a calculated one from the Alexandria database"}, "values": {"refractive_index_at_long_wavelengths": 1.81, "electronic_permittivity": 3.26, "refractive_index_at_589_nm": 1.83, "refractive_index_at_589_nm_by_polarisation": {"across c": 1.86, "along c": 1.78}, "birefringence_at_long_wavelengths": 0.077, "birefringence_at_589_nm": 0.081, "abbe_number": 46, "onset_of_direct_absorption_at_1_per_μm_eV": 5.0, "onset_above_band_gap_eV": 0.33, "onset_of_direct_absorption_at_10_per_μm_eV": 5.55, "direct_absorption_at_589_nm_per_μm": 0, "efficiency_of_an_ideal_solar_cell_0.5_μm_thick_by_direct_absorption_percent": 0.0}, "ground_state": {"method": "r²SCAN", "program": "dft", "energy_above_hull_meV_per_atom": 41, "magnetic_order": "none"}, "notes_on_the_results": {"notes": ["Every transition is moved up by 1.20 eV, which makes the least direct gap 4.71 eV, as in HSE06. The band gap in HSE06 is 4.67 eV, and without phonons nothing is absorbed between the two.", "The transition across r²SCAN's least direct gap, at Γ, is weak: its Kane energy 2|p|²/m is 0.01 eV, as a mean over polarisations (0.02 across c and 0.00 along c). That is summed over the 2 transitions within about 0.03 eV of the lowest. The first transition at that point whose mean Kane energy is 1 eV or more lies 0.68 eV higher.", "Some polarisation reaches 1 per μm at 4.80 eV, and at 5.08 eV all of them do, a spread of 0.28 eV. By axis, it is first reached at 5.08 eV across c and 4.80 eV along c.", "Up to 12 eV, the mean ε₂, smoothed by 0.1 eV, has peaks of 1.0 at 5.7 eV, 1.8 at 6.2 eV and 10 at 10.9 eV.", "The onsets share the error of HSE06's gap. In our tests on crystals other than halides to which it gave 4 to 6 eV, HSE06 missed 14 measured band gaps by 0.4 eV on average, nearly always too narrow, and 28 edges of absorption by as much, either way."]}, "run_times": {"this_property": ["HSE06 single point with band energies (18 atoms, 32 k-points, bands at 1 k-point): 19 s on 16 vCPUs (AMD EPYC).", "r²SCAN single point with independent-particle optics (18 atoms, 75 k-points, 149 bands, k·p interpolation between the k-points): 88 s on 4 vCPUs (Intel Xeon).", "r²SCAN single point with independent-particle optics (18 atoms, 75 k-points, 1 k-point for the optics, 52 empty bands): 26 s on 4 vCPUs (Intel Xeon).", "Together these used 13 vCPU-minutes."]}}